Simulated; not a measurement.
{"property": "hyperfine couplings of a paramagnetic defect, as ESR and ENDOR would see them", "host": "β-Si₃N₄", "formula": "Si3N4", "defect": "C on a site of Si next to Ge on a site of Si", "symbol": "C_Si–Ge_Si", "charge": 1, "spin_S": "1/2", "method": "Every coupling is calculated by DFT, and not measured, in the plane-wave PAW program VASP 6.6.1 (a patched build), with the tensors as in Szász, Hornos, Marsman and Gali (Phys. Rev. B 88, 075202). Each is under its method's name: the screened hybrid HSE06; DD-PBE0, an unscreened hybrid with a share of 1/ε∞ = 0.248 of exact exchange (with ε∞ from r²SCAN in our DFT code); the meta-GGA r²SCAN; or the GGA PBEsol. With less exact exchange a trapped carrier tends to spread further. The cell has 168 sites, on r²SCAN's lattice from our DFT code, with the Γ point alone, a cutoff of 400 eV and the PAW files C, Ge_d_GW, N and Si_GW. The starting structure and the spin came from an earlier search over sites, shapes and spins, in r²SCAN and HSE06 in our DFT code. HSE06 relaxed it at that spin, aiming at forces under 0.05 eV/Å. Each method was then made self-consistent at that one structure and spin, from HSE06's orbitals. The contact term includes VASP's perturbative term for the core's polarisation at C and N, which VASP finds with a GGA's potential in every method. It leaves out the frozen core's polarisation at Ge and Si. The calculation is scalar-relativistic, with no spin–orbit coupling, and so has no g shift and no orbital term. It has no vibrations either. Nuclear spins, moments and abundances are from EasySpin's table, after Stone (IAEA INDC(NDS)-0658 and 0650).", "lab_check": "For nuclei other than transition-metal guests' own, the method passed its check against 73 measured couplings of 45 centres: HSE06's median error in a coupling's size was 7%, with 65 within 30%. DD-PBE0's was 7%, r²SCAN's 10% and PBEsol's 19%. HSE06's median error in 16 measured quadrupole couplings' sizes was 8%, and 58 of 71 centres had the point group of their source's model. Signs weren't checked, and many of the measured values were read from abstracts or from others' tables. Another 8 measured centres have no finished calculation.", "known_error": "In tests in HSE06 on a few centres, the largest coupling of the atom with the most spin changed by up to 7% in a cell twice as large (5 centres, in SiC, AlN, Si₃N₄ and HfO₂), by up to 3% with a higher cutoff and finer grids (9 centres), and by under 1% when relaxed further (10). In the first two of those tests, weaker couplings changed by up to 11% and 6%. All of those were at the Γ point. For five more centres in smaller cells of InGaZnO₄, In₂O₃ and ZnO, three of them at a mean-value point, the higher cutoff and finer grids changed none by over 4%. In narrower gaps the spin reaches further, and the errors are larger: for Se⁺ in Si, in PBEsol, 512 sites on a mesh changed the nearest Si's coupling by about 20%, and a weaker one by over a factor of two. Each PAW file was tested on a few small radicals or free ions, against all-electron X2C in PySCF in the same functional, with the coupling's operator by our own code. Each isotope below has VASP's error in a for the worst test with s-like spin, and for the worst with pure p or d spin, whose a comes from polarisation alone, where there was such a test. Those errors are percentages of the all-electron HSE06 value, and a positive one lies on the side away from zero. With p or d spin, much of r²SCAN's and PBEsol's difference from HSE06 in a is this error in the core's treatment, so b and the atoms' spins compare the functionals more fairly. The field gradients weren't tested in that way. Quadrupole couplings of B, Zn, Ga, Ge and In may be somewhat off. Searching 61 defects again, with three times the random moves, found a lower state at 7 of their 183 stable charges (4%).", "definitions": "Couplings are for H = S·A·I, with the state's whole spin S, and include the sign of the isotope's magnetic moment. The isotropic part a is the contact term. The axial part b is half of the dipolar principal value of largest size, so an axial tensor has a + 2b along its axis and a − b across it. At g = 2, 28.0 MHz splits a line by 1 mT. Vzz is the electric field gradient's principal value of largest size, and η is |Vxx − Vyy|/|Vzz|. In the methods other than HSE06, b and Vzz are from the principal values whose axes lie nearest to HSE06's. An atom's spin is the net spin, in electrons, of all the space that is nearer to it than to any other atom, so a vacancy's is shared among its neighbours. The parts by angular momentum are those within its PAW sphere, which misses much of a diffuse orbital and can take in some of a neighbour's. Places are in Å from the defect's middle. They and the axes are in the Cartesian frame of the primitive cell below. A small v is a vacancy.", "structure_in_HSE06": {"in_words": "One C lies 0.70 Å from a 4-fold site of Si, with 3 N at 1.38 to 1.40 Å. One Ge lies on a 4-fold site of Si, with 4 N at 1.80 to 1.90 Å. Those two atoms are 2.90 Å apart.", "atoms_as_element_x_y_z_spin": ["C -0.30 0.16 -1.41 0.00", "Ge 0.30 -0.16 1.41 0.00", "N -1.08 -0.97 -1.38 0.00", "N 0.04 0.79 -0.22 0.00", "N 0.04 0.75 -2.63 0.00", "N -1.14 -1.23 1.53 0.00", "N 1.77 -1.24 1.38 0.08", "N 0.29 0.81 2.97 0.00", "N 1.80 -1.28 -1.35 0.78"]}, "spin_on_all_atoms_by_element": {"HSE06": {"C": 0.0, "Ge": 0.0, "N": 0.98, "Si": 0.02}, "DD-PBE0": {"C": 0.0, "Ge": 0.0, "N": 0.98, "Si": 0.02}, "r²SCAN": {"C": 0.0, "Ge": 0.0, "N": 0.99, "Si": 0.01}, "PBEsol": {"C": 0.0, "Ge": 0.0, "N": 0.97, "Si": 0.03}}, "isotopes": {"¹³C": {"I": "1/2", "γ/2π_MHz/T": 10.708, "natural_abundance_percent": 1.07, "tests_on_radicals": {"with s-like spin": {"all_electron_a_in_HSE06_MHz": 288, "VASP's_error_percent": {"HSE06": 1, "r²SCAN": 9, "PBEsol": 5}}, "with pure p spin": {"all_electron_a_in_HSE06_MHz": 83.2, "VASP's_error_percent": {"HSE06": 5, "r²SCAN": 40, "PBEsol": 19}}, "VASP's_error_in_b_in_HSE06_percent": 3}}, "⁷³Ge": {"I": "9/2", "γ/2π_MHz/T": -1.49, "Q_barn": -0.19, "natural_abundance_percent": 7.73, "tests_on_radicals": {"with s-like spin": {"all_electron_a_in_HSE06_MHz": -209, "VASP's_error_percent": {"HSE06": -3, "r²SCAN": -4, "PBEsol": 0}}, "with pure p spin": {"all_electron_a_in_HSE06_MHz": -60.2, "VASP's_error_percent": {"HSE06": -12, "r²SCAN": -18, "PBEsol": 1}}, "VASP's_error_in_b_in_HSE06_percent": -1}}, "¹⁴N": {"I": "1", "γ/2π_MHz/T": 3.078, "Q_barn": 0.02044, "natural_abundance_percent": 99.632, "tests_on_radicals": {"with s-like spin": {"all_electron_a_in_HSE06_MHz": 127, "VASP's_error_percent": {"HSE06": 2, "r²SCAN": 13, "PBEsol": 5}}, "with pure p spin": {"all_electron_a_in_HSE06_MHz": 26.2, "VASP's_error_percent": {"HSE06": 6, "r²SCAN": 67, "PBEsol": 22}}, "VASP's_error_in_b_in_HSE06_percent": 3}}, "²⁹Si": {"I": "1/2", "γ/2π_MHz/T": -8.465, "natural_abundance_percent": 4.6832, "tests_on_radicals": {"with s-like spin": {"all_electron_a_in_HSE06_MHz": -416, "VASP's_error_percent": {"HSE06": 1, "r²SCAN": -5, "PBEsol": 2}}, "with pure p spin": {"all_electron_a_in_HSE06_MHz": -145, "VASP's_error_percent": {"HSE06": 3, "r²SCAN": -15, "PBEsol": 8}}, "VASP's_error_in_b_in_HSE06_percent": -1}}}, "about_the_shells": "No symmetry was imposed on the runs. The approximate point group has those of the crystal's operations that keep the nearby atoms within 0.07 Å (0.2 Å in a flexible network, if its bonds match), and the main spins and their couplings within 15%, in HSE06 or on a mesh if one was run. Spins and tensors are averaged over it, since the supercell and its k-point often have less symmetry than the defect. Where they split like nuclei by more than that, the group found is too low. A shell is the nuclei of one element that lie about as far from the defect's middle and whose principal values match within about 5% of the largest, by symmetry or by chance. Its values are their mean, and its place, neighbours and axis are those of one of them. Only the defect's own atoms, those with the most spin and the most strongly coupled are given, and none that lies nearly as close to the defect's image in the next cell. The values are for one frozen structure, whose spin can be gathered on fewer atoms than ESR finds. A real centre that hops or tunnels between like distortions shows their average, and one on another of the host's sites may differ.", "approximate_point_group": "C1", "shells": [{"nucleus": "¹³C", "count": 1, "role": "the defect's own", "place_Å": "-0.30 0.16 -1.41", "from_the_nearest_atom_with_the_most_spin_Å": 2.55, "neighbours": "3 N at 1.38 to 1.40 Å", "spin_on_each_atom": {"HSE06": -0.001, "DD-PBE0": -0.001, "r²SCAN": -0.001, "PBEsol": -0.002}, "isotropic_a_MHz": {"HSE06": 0.23, "DD-PBE0": 0.23, "r²SCAN": 0.23, "PBEsol": 0.07}, "core's_part_of_a_in_HSE06_MHz": -0.08, "axial_b_MHz": {"HSE06": 0.82, "DD-PBE0": 0.82, "r²SCAN": 0.77, "PBEsol": 0.62}, "principal_values_in_HSE06_MHz": [1.86, -0.75, -0.43], "axis_of_b_in_HSE06": "0.83 -0.56 0.03"}, {"nucleus": "⁷³Ge", "count": 1, "role": "the defect's own", "place_Å": "0.30 -0.16 1.41", "from_the_nearest_atom_with_the_most_spin_Å": 3.34, "neighbours": "4 N at 1.80 to 1.90 Å", "spin_on_each_atom": {"HSE06": -0.001, "DD-PBE0": -0.001, "r²SCAN": -0.001, "PBEsol": 0.0}, "spin_in_its_sphere_in_HSE06": {"p": -0.001}, "isotropic_a_MHz": {"HSE06": 1.47, "DD-PBE0": 1.44, "r²SCAN": 1.79, "PBEsol": 2.2}, "axial_b_MHz": {"HSE06": -0.1, "DD-PBE0": -0.1, "r²SCAN": -0.11, "PBEsol": -0.12}, "principal_values_in_HSE06_MHz": [1.64, 1.5, 1.28], "axis_of_b_in_HSE06": "-0.27 0.02 0.96", "quadrupole_coupling_eQVzz/h_MHz": {"HSE06": -26.5, "DD-PBE0": -26.6, "r²SCAN": -25.5, "PBEsol": -24.3}, "η_in_HSE06": 0.66}, {"nucleus": "¹⁴N", "count": 1, "role": "the one with the most spin in HSE06", "place_Å": "1.80 -1.28 -1.35", "neighbours": "2 Si at 1.72 to 1.73 Å", "spin_on_each_atom": {"HSE06": 0.781, "DD-PBE0": 0.782, "r²SCAN": 0.751, "PBEsol": 0.651}, "spin_in_its_sphere_in_HSE06": {"s": 0.019, "p": 0.509}, "isotropic_a_MHz": {"HSE06": 24.7, "DD-PBE0": 24.2, "r²SCAN": 47.1, "PBEsol": 17.2}, "core's_part_of_a_in_HSE06_MHz": -36.9, "axial_b_MHz": {"HSE06": 37.2, "DD-PBE0": 37.3, "r²SCAN": 36.6, "PBEsol": 30.9}, "principal_values_in_HSE06_MHz": [99.1, -13.0, -12.2], "axis_of_b_in_HSE06": "0.01 -0.01 1.00", "quadrupole_coupling_eQVzz/h_MHz": {"HSE06": 5.07, "DD-PBE0": 5.08, "r²SCAN": 4.81, "PBEsol": 4.06}, "η_in_HSE06": 0.63}, {"nucleus": "²⁹Si", "count": 1, "place_Å": "3.35 -0.52 -1.37", "from_the_nearest_atom_with_the_most_spin_Å": 1.73, "neighbours": "4 N at 1.73 Å", "spin_on_each_atom": {"HSE06": 0.007, "DD-PBE0": 0.008, "r²SCAN": 0.004, "PBEsol": 0.008}, "spin_in_its_sphere_in_HSE06": {"s": -0.004, "p": -0.006, "d": 0.009}, "isotropic_a_MHz": {"HSE06": 31.8, "DD-PBE0": 31.7, "r²SCAN": 32.0, "PBEsol": 25.0}, "axial_b_MHz": {"HSE06": 0.55, "DD-PBE0": 0.55, "r²SCAN": 0.46, "PBEsol": 0.67}, "principal_values_in_HSE06_MHz": [32.9, 31.7, 30.9], "axis_of_b_in_HSE06": "-0.27 0.96 0.03"}, {"nucleus": "²⁹Si", "count": 1, "place_Å": "1.54 -2.98 -1.37", "from_the_nearest_atom_with_the_most_spin_Å": 1.72, "neighbours": "4 N at 1.72 to 1.73 Å", "spin_on_each_atom": {"HSE06": 0.011, "DD-PBE0": 0.011, "r²SCAN": 0.007, "PBEsol": 0.011}, "spin_in_its_sphere_in_HSE06": {"s": -0.003, "p": -0.006, "d": 0.01}, "isotropic_a_MHz": {"HSE06": 30.4, "DD-PBE0": 30.3, "r²SCAN": 30.7, "PBEsol": 23.4}, "axial_b_MHz": {"HSE06": 0.7, "DD-PBE0": 0.7, "r²SCAN": 0.7, "PBEsol": 0.78}, "principal_values_in_HSE06_MHz": [31.8, 30.3, 29.0]}, {"nucleus": "¹⁴N", "count": 1, "place_Å": "1.77 -1.24 1.38", "from_the_nearest_atom_with_the_most_spin_Å": 2.74, "neighbours": "2 Si at 1.73 to 1.74 Å and 1 Ge at 1.82 Å", "spin_on_each_atom": {"HSE06": 0.08, "DD-PBE0": 0.08, "r²SCAN": 0.091, "PBEsol": 0.114}, "spin_in_its_sphere_in_HSE06": {"s": 0.004, "p": 0.059}, "isotropic_a_MHz": {"HSE06": 8.48, "DD-PBE0": 8.44, "r²SCAN": 10.6, "PBEsol": 7.24}, "core's_part_of_a_in_HSE06_MHz": -4.48, "axial_b_MHz": {"HSE06": 4.66, "DD-PBE0": 4.63, "r²SCAN": 5.27, "PBEsol": 6.05}, "principal_values_in_HSE06_MHz": [17.8, 3.85, 3.78], "axis_of_b_in_HSE06": "-0.02 0.01 1.00", "quadrupole_coupling_eQVzz/h_MHz": {"HSE06": -2.28, "DD-PBE0": -2.29, "r²SCAN": -2.18, "PBEsol": -1.87}, "η_in_HSE06": 0.72}, {"nucleus": "¹⁴N", "count": 1, "place_Å": "1.69 -1.18 -4.14", "from_the_nearest_atom_with_the_most_spin_Å": 2.79, "neighbours": "3 Si at 1.74 to 1.75 Å", "spin_on_each_atom": {"HSE06": 0.062, "DD-PBE0": 0.061, "r²SCAN": 0.07, "PBEsol": 0.086}, "spin_in_its_sphere_in_HSE06": {"s": 0.003, "p": 0.045}, "isotropic_a_MHz": {"HSE06": 6.0, "DD-PBE0": 5.98, "r²SCAN": 7.59, "PBEsol": 4.78}, "core's_part_of_a_in_HSE06_MHz": -3.44, "axial_b_MHz": {"HSE06": 3.64, "DD-PBE0": 3.62, "r²SCAN": 4.13, "PBEsol": 4.65}, "principal_values_in_HSE06_MHz": [13.3, 2.36, 2.35], "axis_of_b_in_HSE06": "0.04 -0.03 1.00", "quadrupole_coupling_eQVzz/h_MHz": {"HSE06": -1.92, "DD-PBE0": -1.93, "r²SCAN": -1.82, "PBEsol": -1.58}, "η_in_HSE06": 0.22}, {"nucleus": "²⁹Si", "count": 1, "place_Å": "3.34 -0.52 1.51", "from_the_nearest_atom_with_the_most_spin_Å": 3.34, "neighbours": "4 N at 1.72 to 1.74 Å", "spin_on_each_atom": {"HSE06": 0.001, "DD-PBE0": 0.001, "r²SCAN": 0.001, "PBEsol": 0.002}, "spin_in_its_sphere_in_HSE06": {"d": 0.001}, "isotropic_a_MHz": {"HSE06": 3.43, "DD-PBE0": 3.4, "r²SCAN": 4.07, "PBEsol": 4.04}, "axial_b_MHz": {"HSE06": -0.6, "DD-PBE0": -0.61, "r²SCAN": -0.63, "PBEsol": -0.56}, "principal_values_in_HSE06_MHz": [4.09, 3.97, 2.22], "axis_of_b_in_HSE06": "0.43 0.33 0.84"}], "agreement_between_methods": {"about": "Each is against HSE06. The overlap is 1 − Σ|s − s′|/Σ(|s| + |s′|) over all atoms, and is 1 where their spins are the same. The counts and the mean are over the shells above that have a principal value of 5 MHz or more in HSE06, and the mean is of the changes' sizes, in the principal value whose axis lies nearest to that of HSE06's largest. DD-PBE0 has nearly HSE06's share of exact exchange in this host, so their agreement is little test.", "DD-PBE0": {"overlap_of_the_atoms'_spins": 1.0, "shells_with_the_same_sign_of_a": "5 of 5", "same_strongest_shell": true, "mean_change_in_the_largest_principal_value_percent": 0}, "r²SCAN": {"overlap_of_the_atoms'_spins": 0.96, "shells_with_the_same_sign_of_a": "5 of 5", "same_strongest_shell": true, "mean_change_in_the_largest_principal_value_percent": 12}, "PBEsol": {"overlap_of_the_atoms'_spins": 0.87, "shells_with_the_same_sign_of_a": "5 of 5", "same_strongest_shell": true, "mean_change_in_the_largest_principal_value_percent": 15}}, "host_crystal": {"space_group": "P6_3/m", "primitive_cell_Å": ["0.0000 0.0000 -2.9061", "3.8027 -6.5865 0.0000", "-7.6055 0.0000 0.0000"], "supercell_matrix": [[0, 2, 1], [0, 1, -1], [-4, -1, 0]], "nearest_image_Å": 13.2}, "run_times": ["a rough start in PBEsol or PBEsol+U, an HSE06 relaxation, and the couplings in HSE06 and then in the three other methods, in VASP (168 atoms): 3,470 s on 16 vCPUs (Intel Xeon)."]}